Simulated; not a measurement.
{"material": "amorphous GeO₂ on GaN", "family": "amorphous insulators on GaN and silicon carbide", "design": {"channel": "GaN", "host": "Ge", "guest": null, "share": 0.3, "nitrogen": 0}, "what": "one cell of amorphous GeO₂", "formula": "Ge38O76", "method": "Quenched from the melt with the learned potential PET-MAD, which also gave the vibrations, and relaxed with its cell in r²SCAN (our DFT code). The gap with vibrations is from one snapshot, so its difference from the gap at rest is noisy. A gap is at Γ. It passes over one filled level for every 20 anions, and up to as many empty ones that are spread over fewer than ten atoms. The optical permittivity is from r²SCAN in VASP.", "check_against_measurements": {"summary": "Barriers for holes were compared with 18 photoemission values from three groups, mostly of simple oxides on GaN. A change of insulator within one group's values was 0.63 eV off, against 1.03 eV for predicting no change, but among the metal oxides alone it was hardly better than predicting no change. Barriers for electrons failed the same check (1.6 eV off, no better than no change), and oxynitrides, the interface's own dipole and the other properties are unchecked.", "properties": {"barrier for holes": {"bar": "missed, with an error in a change of 0.63 eV, where 0.5 was allowed and predicting no change gives 1.03", "least_change_taken_as_resolved": "0.65 eV"}}, "failed": {"barrier for electrons": "an error in a change of 1.63 eV, against a bar of 0.50 and 1.60 for predicting no change"}}, "known_limit": "Against 12 measured cases on GaN and SiC, ten of this method's conduction edges were within about 0.8 eV, as often high as low. MgO's was about 3 eV too low, and that of an oxide of Al and Ti 1.5 eV too high. So a change in the barrier for electrons between insulators was no better than predicting none.", "caveats": ["By our own rule, a cell is partly crystallised if its cations' strongest Bragg peak is over half a perfect crystal's. Glassy ones have 0.15 to 0.4 of it, and some lie between.", "The hybrid's gaps of these glasses can miss those of real films by about 2 eV either way. Silica's is 9.9 eV against a measured 8.9 (Afanas'ev and Stesmans, 2000), and MgO's barriers on GaN are 2.3 eV for holes and 0.1 for electrons, against a measured 1.2 and 2.8 (Supardan and colleagues, 2019)."], "quench_ps": 14.4, "partly_crystallised": false, "density_g_cm3": 3.527, "optical_permittivity_zz": 2.583, "gap_ev": {"r2scan": 3.187, "hse06": 4.402, "dielectric_dependent_pbe0": 6.619, "dielectric_dependent_pbe0_with_vibrations": 6.048}, "cations": {"Ge": {"anions_around": 4.079, "median_bond_angstrom": 1.754}}, "largest_force_left_ev_angstrom": 0.018, "structure_from_learned_potential": {"lattice_angstrom": [[12.409, 0.0, 0.0], [0.0, 12.409, 0.0], [0.0, 0.0, 12.409]], "sites_fractional": [["O", 0.0086, 0.85, 0.7628], ["O", 0.3069, 0.4997, 0.4322], ["O", 0.1971, 0.4687, 0.2237], ["Ge", 0.1232, 0.2373, 0.4016], ["O", 0.7466, 0.9072, 0.2405], ["Ge", 0.5689, 0.3146, 0.9469], ["Ge", 0.9205, 0.9242, 0.4913], ["O", 0.0238, 0.1257, 0.6312], ["O", 0.0405, 0.2325, 0.2861], ["O", 0.3051, 0.247, 0.0898], ["O", 0.6328, 0.3308, 0.2119], ["O", 0.3922, 0.0279, 0.1095], ["O", 0.1137, 0.3189, 0.0282], ["O", 0.0563, 0.9313, 0.5555], ["O", 0.9773, 0.4545, 0.2823], ["Ge", 0.6925, 0.7173, 0.7819], ["Ge", 0.8853, 0.0999, 0.65], ["Ge", 0.3546, 0.7389, 0.9186], ["O", 0.2802, 0.245, 0.8665], ["Ge", 0.9344, 0.8782, 0.0398], ["O", 0.9055, 0.7852, 0.1412], ["Ge", 0.2674, 0.6985, 0.6944], ["Ge", 0.74, 0.9914, 0.1276], ["Ge", 0.8554, 0.8174, 0.2673], ["O", 0.2591, 0.9591, 0.5541], ["O", 0.1843, 0.2959, 0.6662], ["O", 0.4303, 0.6171, 0.9116], ["O", 0.4696, 0.1763, 0.2194], ["Ge", 0.5439, 0.3611, 0.6761], ["O", 0.3272, 0.0178, 0.336], ["O", 0.8593, 0.3023, 0.1523], ["O", 0.449, 0.0959, 0.5101], ["Ge", 0.5251, 0.6602, 0.1873], ["O", 0.2467, 0.7166, 0.0054], ["O", 0.7334, 0.5846, 0.4814], ["O", 0.075, 0.4513, 0.8514], ["Ge", 0.089, 0.5503, 0.7534], ["O", 0.6397, 0.779, 0.4092], ["Ge", 0.4138, 0.1639, 0.0783], ["O", 0.6651, 0.1256, 0.4274], ["O", 0.332, 0.7851, 0.7869], ["Ge", 0.6976, 0.656, 0.3653], ["O", 0.0293, 0.6713, 0.9324], ["O", 0.9978, 0.6547, 0.7258], ["O", 0.5432, 0.3424, 0.8144], ["Ge", 0.1433, 0.0468, 0.5852], ["Ge", 0.4126, 0.517, 0.01], ["Ge", 0.929, 0.3193, 0.2763], ["Ge", 0.5776, 0.824, 0.9985], ["O", 0.2149, 0.0785, 0.7089], ["O", 0.5176, 0.4233, 0.0198], ["O", 0.0949, 0.4921, 0.625], ["Ge", 0.9468, 0.7436, 0.8378], ["O", 0.2491, 0.2896, 0.3631], ["Ge", 0.0669, 0.5154, 0.1877], ["Ge", 0.015, 0.4002, 0.9683], ["O", 0.4119, 0.3978, 0.2503], ["O", 0.7025, 0.1229, 0.1605], ["O", 0.1681, 0.7507, 0.6107], ["O", 0.871, 0.8313, 0.9243], ["O", 0.5205, 0.5625, 0.4926], ["O", 0.0961, 0.6531, 0.1623], ["O", 0.6233, 0.6815, 0.6688], ["O", 0.9912, 0.4917, 0.0693], ["Ge", 0.1845, 0.1998, 0.7695], ["Ge", 0.3639, 0.9895, 0.4734], ["O", 0.904, 0.3277, 0.9214], ["O", 0.4431, 0.8711, 0.4689], ["O", 0.2155, 0.6032, 0.7844], ["O", 0.8426, 0.9724, 0.6089], ["O", 0.8172, 0.687, 0.3042], ["Ge", 0.5132, 0.306, 0.2789], ["O", 0.9234, 0.785, 0.5503], ["Ge", 0.6327, 0.5705, 0.5772], ["O", 0.6173, 0.7963, 0.8632], ["Ge", 0.8039, 0.1602, 0.4426], ["O", 0.8267, 0.2771, 0.3648], ["O", 0.9508, 0.3349, 0.6969], ["Ge", 0.0659, 0.3546, 0.6176], ["O", 0.8914, 0.0538, 0.4175], ["O", 0.5785, 0.2359, 0.624], ["O", 0.1611, 0.1184, 0.4615], ["O", 0.8174, 0.6714, 0.8013], ["O", 0.4384, 0.8345, 0.9837], ["Ge", 0.0361, 0.7967, 0.6337], ["O", 0.292, 0.4508, 0.9841], ["O", 0.4595, 0.7583, 0.2648], ["Ge", 0.2449, 0.3176, 0.9825], ["O", 0.5036, 0.1908, 0.9776], ["Ge", 0.3935, 0.5209, 0.5406], ["O", 0.612, 0.5891, 0.2734], ["O", 0.9448, 0.8687, 0.3591], ["O", 0.5438, 0.9616, 0.2849], ["O", 0.8699, 0.0005, 0.0701], ["O", 0.4198, 0.5861, 0.1332], ["Ge", 0.1096, 0.7224, 0.0379], ["Ge", 0.7275, 0.2593, 0.1316], ["Ge", 0.4305, 0.032, 0.2461], ["Ge", 0.2871, 0.4165, 0.3186], ["O", 0.6978, 0.2916, 0.9962], ["Ge", 0.9422, 0.2494, 0.8099], ["O", 0.0683, 0.1997, 0.8487], ["O", 0.0478, 0.3269, 0.4815], ["O", 0.3612, 0.6366, 0.6117], ["O", 0.6085, 0.7181, 0.0865], ["O", 0.6471, 0.4564, 0.6563], ["O", 0.0758, 0.8622, 0.0385], ["O", 0.8569, 0.1407, 0.7837], ["Ge", 0.5568, 0.1827, 0.4961], ["O", 0.6393, 0.9437, 0.0377], ["O", 0.5174, 0.2953, 0.4173], ["Ge", 0.5242, 0.84, 0.3602], ["O", 0.4199, 0.41, 0.627], ["O", 0.8131, 0.198, 0.5771]]}, "structure_after_r2scan": {"lattice_angstrom": [[12.354, -0.159, -0.322], [-0.159, 12.248, 0.182], [-0.322, 0.182, 12.386]], "sites_fractional": [["O", 0.0179, 0.8535, 0.7494], ["O", 0.3127, 0.5126, 0.4199], ["O", 0.1987, 0.4659, 0.2136], ["Ge", 0.1252, 0.2376, 0.4062], ["O", 0.7475, 0.904, 0.2342], ["Ge", 0.5579, 0.3163, 0.9457], ["Ge", 0.9222, 0.9205, 0.4792], ["O", 0.0305, 0.1161, 0.6317], ["O", 0.0401, 0.2337, 0.2876], ["O", 0.3035, 0.2496, 0.0974], ["O", 0.6311, 0.3338, 0.2099], ["O", 0.3815, 0.0243, 0.1164], ["O", 0.1074, 0.3138, 0.0313], ["O", 0.0602, 0.9261, 0.5467], ["O", 0.9837, 0.459, 0.2827], ["Ge", 0.6986, 0.7271, 0.788], ["Ge", 0.8919, 0.0852, 0.6472], ["Ge", 0.3501, 0.7486, 0.9147], ["O", 0.2769, 0.2405, 0.8785], ["Ge", 0.9378, 0.8883, 0.0375], ["O", 0.8966, 0.7855, 0.1293], ["Ge", 0.2634, 0.6915, 0.6901], ["Ge", 0.7454, 0.9975, 0.1252], ["Ge", 0.8576, 0.8142, 0.2582], ["O", 0.2675, 0.9536, 0.5636], ["O", 0.1793, 0.2982, 0.6783], ["O", 0.4229, 0.6259, 0.9106], ["O", 0.4706, 0.174, 0.2224], ["Ge", 0.5458, 0.3626, 0.6749], ["O", 0.3306, 0.0186, 0.3457], ["O", 0.8581, 0.3115, 0.151], ["O", 0.4599, 0.0897, 0.5265], ["Ge", 0.521, 0.6616, 0.1912], ["O", 0.2507, 0.7307, 0.0088], ["O", 0.7377, 0.5827, 0.4892], ["O", 0.0609, 0.4497, 0.8526], ["Ge", 0.0796, 0.5465, 0.7504], ["O", 0.6477, 0.7787, 0.4115], ["Ge", 0.406, 0.1619, 0.0813], ["O", 0.662, 0.1268, 0.4245], ["O", 0.3193, 0.789, 0.7803], ["Ge", 0.7014, 0.6548, 0.369], ["O", 0.0348, 0.682, 0.9331], ["O", 0.9935, 0.6572, 0.7242], ["O", 0.5283, 0.3313, 0.8099], ["Ge", 0.1504, 0.0398, 0.5882], ["Ge", 0.4052, 0.5205, 0.0071], ["Ge", 0.9305, 0.3226, 0.2776], ["Ge", 0.5775, 0.8316, 0.9978], ["O", 0.2224, 0.075, 0.7146], ["O", 0.5101, 0.4277, 0.0111], ["O", 0.0742, 0.4882, 0.6234], ["Ge", 0.9541, 0.7548, 0.8346], ["O", 0.251, 0.2957, 0.3736], ["Ge", 0.068, 0.5174, 0.1836], ["Ge", 0.0055, 0.394, 0.9693], ["O", 0.4121, 0.3979, 0.2487], ["O", 0.7068, 0.1259, 0.1636], ["O", 0.1612, 0.7363, 0.5996], ["O", 0.8861, 0.8539, 0.9101], ["O", 0.5224, 0.5793, 0.4967], ["O", 0.0982, 0.6579, 0.1629], ["O", 0.6344, 0.6966, 0.6672], ["O", 0.988, 0.4909, 0.0644], ["Ge", 0.1828, 0.1915, 0.7758], ["Ge", 0.3714, 0.9835, 0.4833], ["O", 0.8996, 0.3081, 0.9207], ["O", 0.4484, 0.864, 0.4752], ["O", 0.2117, 0.5937, 0.781], ["O", 0.8462, 0.9602, 0.5971], ["O", 0.8176, 0.6837, 0.3027], ["Ge", 0.5147, 0.3063, 0.2788], ["O", 0.9199, 0.7778, 0.5366], ["Ge", 0.6383, 0.5809, 0.5833], ["O", 0.6196, 0.7953, 0.8678], ["Ge", 0.8039, 0.1569, 0.4373], ["O", 0.8269, 0.2791, 0.3619], ["O", 0.9456, 0.3186, 0.6988], ["Ge", 0.057, 0.3464, 0.6204], ["O", 0.8863, 0.0509, 0.4056], ["O", 0.5958, 0.2447, 0.6234], ["O", 0.1673, 0.1172, 0.4665], ["O", 0.8221, 0.6773, 0.8139], ["O", 0.4397, 0.8487, 0.9708], ["Ge", 0.0339, 0.7877, 0.6253], ["O", 0.2816, 0.4538, 0.9811], ["O", 0.4556, 0.7523, 0.2714], ["Ge", 0.2371, 0.317, 0.9866], ["O", 0.4968, 0.1898, 0.9848], ["Ge", 0.3961, 0.5276, 0.5363], ["O", 0.6102, 0.5867, 0.2778], ["O", 0.9521, 0.8708, 0.3477], ["O", 0.5438, 0.9584, 0.2895], ["O", 0.8752, 0.0092, 0.0715], ["O", 0.4156, 0.5857, 0.1312], ["Ge", 0.115, 0.7343, 0.0415], ["Ge", 0.7242, 0.2656, 0.1324], ["Ge", 0.4286, 0.0292, 0.2531], ["Ge", 0.2909, 0.4193, 0.3147], ["O", 0.6906, 0.3004, 0.996], ["Ge", 0.941, 0.2308, 0.8135], ["O", 0.0689, 0.1818, 0.8541], ["O", 0.0447, 0.3189, 0.4832], ["O", 0.3611, 0.6331, 0.6167], ["O", 0.6029, 0.7269, 0.094], ["O", 0.6445, 0.4692, 0.6732], ["O", 0.08, 0.8734, 0.0496], ["O", 0.8602, 0.116, 0.7806], ["Ge", 0.5635, 0.183, 0.5006], ["O", 0.6439, 0.9537, 0.0288], ["O", 0.5192, 0.2951, 0.4179], ["Ge", 0.5253, 0.8348, 0.367], ["O", 0.4226, 0.4066, 0.6134], ["O", 0.8204, 0.1876, 0.5726]]}, "run_times": ["r²SCAN and HSE06 on the channel's crystal in our DFT code (4 atoms): 11 s on 16 vCPUs (Intel Xeon).", "melt, quench and vibrations of the glass with PET-MAD, 6 runs (114 atoms): 2,234 to 2,953 s each on 4 vCPUs (AMD EPYC).", "r²SCAN relaxation of the glass in our DFT code, 6 runs (114 atoms): 148 to 634 s each on 16 vCPUs (AMD EPYC, Intel Xeon).", "levels of the glass in our DFT code, once with HSE06 and twice with dielectric-dependent PBE0, 6 runs (114 atoms): 408 to 4,064 s each on 16 vCPUs (AMD EPYC, Intel Xeon).", "melt and quench of the insulator on the channel with PET-MAD, 10 runs (297 atoms): 1,083 to 3,598 s each on 16 vCPUs (AMD EPYC).", "r²SCAN relaxation of the stack in our DFT code, 10 runs (387 atoms): 411 to 898 s each on 16 vCPUs (AMD EPYC, Intel Xeon)."]}